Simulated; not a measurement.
{"formula": "BaAl2Si3O4N4", "space_group": "Cmc2_1", "property": "lattice thermal conductivity", "of": {"temperature_K": 300}, "method": {"name": "harmonic phonons by finite displacements in r²SCAN", "program": "Our DFT code for the forces and phonopy 4.13 for the interpolation, with our own scripts for the force constants and sums", "known_error": "In our tests of r²SCAN, 11 of 136 crystals with a measured structure had an imaginary mode, and in 7 crystals whose lowest mode was at 20i to 73i cm⁻¹, VASP's lay within 9 cm⁻¹ of it."}, "notes": ["Wavevectors q are in the reciprocal axes of the conventional cell.", "The remaining notes are on the crystal's structure and ground state.", "The gap in r²SCAN is typically 20 to 30% too narrow, by our tests."], "values": {"conductivity_W_per_m_K": null}, "structure": {"cell": {"a": 5.729, "b": 13.524, "c": 9.508}, "sites": [["Ba", "4a", 0, 0.0165, 0], ["Al", "4a", 0, 0.2873, 0.0377], ["Al", "4a", 0, 0.4736, 0.2541], ["Si", "4a", 0, 0.298, 0.4853], ["Si", "8b", 0.2445, 0.3265, 0.7606], ["O", "4a", 0, 0.4068, 0.4104], ["O", "4a", 0, 0.4068, 0.1016], ["O", "8b", 0.2494, 0.0502, 0.2592], ["N", "4a", 0, 0.2081, 0.35], ["N", "4a", 0, 0.2874, 0.8446], ["N", "8b", 0.246, 0.2893, 0.5881]], "relaxed_in": "r²SCAN", "starting_structure": "a calculated one from the Open Quantum Materials Database"}, "ground_state": {"method": "r²SCAN", "program": "our DFT code", "energy_above_hull_meV_per_atom": 0, "magnetic_order": "none"}, "notes_on_the_results": {"notes": ["No conductivity was calculated, since the Boltzmann equation needs every phonon to be real.", "There are imaginary modes at 5 of the 6 wavevectors that were calculated. The lowest calculated mode is 40i cm⁻¹ at q = (1/2, 1/2, 0). It has 61% of its kinetic energy on Ba and 27% on O. O moves furthest. So the crystal would distort at 0 K, unless zero-point motion prevents it. Heat can make such a structure stable, which harmonic phonons can't show."]}, "run_times": {"this_property": ["Our DFT code, r²SCAN single point (28 atoms, 32 k-points): 22 s on 4 vCPUs (AMD EPYC).", "Our DFT code, r²SCAN single point, 209 runs: from 5 s (28 atoms, 32 k-points) to 24 s (56 atoms, 16 k-points) on 16 vCPUs, summing to 52 min.", "Our DFT code, r²SCAN DFPT permittivity and Born charges with their ground state (28 atoms, 32 k-points, further k-points of its own for the field's response): 16 s on 16 vCPUs (AMD EPYC).", "phonopy, phonon spectrum and thermal properties from given force constants (28 atoms): 7 s on 4 vCPUs (AMD EPYC).", "phonopy, phonon density of states from given force constants (28 atoms): 3 s on 4 vCPUs (AMD EPYC).", "Together these used 14 vCPU-hours."]}}